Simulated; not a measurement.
{"formula": "Ba3TiTa4O15", "space_group": "Pc", "property": "band gap under pressure", "method": {"name": "r²SCAN, from cells of slightly less and more volume with the shape and atoms relaxed, at 0 K", "program": "dft", "known_error": "In our tests of r²SCAN on nine mostly stiff crystals without moments, the gap's dE/d ln V was on average 1.0 eV from the measured one and its dE/dP 7 meV per GPa, though a soft crystal's error per GPa can be many times that."}, "notes": ["The slopes leave out spin–orbit coupling, which can change them.", "The remaining notes are on the crystal's structure and ground state.", "The gap in r²SCAN is typically 20 to 30% too narrow, by our tests."], "caution": "Some of these results are doubtful; see the notes after them.", "values": {"gap_slope_with_pressure_meV_per_GPa": null, "gap_slope_with_log_volume_eV": null, "least_direct_gap_slope_with_log_volume_eV": null, "hydrostatic_bulk_modulus_GPa": 163}, "structure": {"cell": {"a": 3.979, "b": 12.619, "c": 12.558, "beta": 90.14}, "sites": [["Ba", "2a", 0, 0.0662, 0], ["Ba", "2a", 0.0001, 0.401, 0.3533], ["Ba", "2a", 0.0053, 0.2477, 0.6584], ["Ti", "2a", 0.4724, 0.1708, 0.4498], ["Ta", "2a", 0.4995, 0.325, 0.879], ["Ta", "2a", 0.5042, 0.4626, 0.5912], ["Ta", "2a", 0.5065, 0.0365, 0.7408], ["Ta", "2a", 0.4875, 0.2498, 0.1666], ["O", "2a", 0.0125, 0.0423, 0.7396], ["O", "2a", 0.0129, 0.3269, 0.8687], ["O", "2a", 0.0125, 0.4592, 0.5839], ["O", "2a", 0.011, 0.2488, 0.1624], ["O", "2a", 0.0267, 0.1737, 0.4552], ["O", "2a", 0.5125, 0.4649, 0.947], ["O", "2a", 0.5116, 0.031, 0.3809], ["O", "2a", 0.5133, 0.182, 0.8021], ["O", "2a", 0.5132, 0.3888, 0.7298], ["O", "2a", 0.5135, 0.3233, 0.5186], ["O", "2a", 0.5157, 0.1073, 0.5936], ["O", "2a", 0.5136, 0.0934, 0.1568], ["O", "2a", 0.5159, 0.2419, 0.0067], ["O", "2a", 0.5165, 0.405, 0.1728], ["O", "2a", 0.5169, 0.2513, 0.3195]], "relaxed_in": "r²SCAN", "starting_structure": "a calculated one from the Materials Project"}, "ground_state": {"method": "r²SCAN", "program": "dft", "energy_above_hull_meV_per_atom": 7, "band_gap_eV": 2.92, "band_gap_with_spin_orbit_eV": 2.88, "magnetic_order": "none"}, "notes_on_the_results": {"notes": ["With 2% less and more volume (steps of 0.02 in ln V), and the shape and atoms relaxed, the pressure changes by +3.51 and −3.00 GPa, which is a bulk modulus of 163 GPa. Each 1% of volume changes a by 0.38%, b by 0.31% and c by 0.31%, and the angles too.", "The r²SCAN gap changes by −55 meV when squeezed and by +103 meV when stretched. Those make no single slope. The squeezed side alone gives a dE/d ln V of 2.76 eV and the stretched side 5.16, and neither counts as a result.", "The least direct gap changes by +35 meV when squeezed and by −18 meV when stretched. Those make no single slope. The squeezed side alone gives a dE/d ln V of −1.73 eV and the stretched side −0.91, and neither counts as a result.", "Its elastic constants didn't settle whether the structure is mechanically stable, and these results are for it with its symmetry kept."]}, "run_times": {"this_property": ["r²SCAN relaxation in a fixed cell, 9 runs (46 atoms, 84 k-points): from 1.9 min to 6.7 min (both of those: 9 steps) on 16 vCPUs, summing to 38 min.", "r²SCAN single point with band energies, 3 runs (46 atoms, 20 k-points, bands at 18 k-points): 28 to 32 s each on 16 vCPUs (Intel Xeon), summing to 91 s.", "Together these used 11 vCPU-hours."]}}